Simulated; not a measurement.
{"formula": "BaAgGe2", "space_group": "Cmcm", "property": "electric field gradients and quadrupole couplings", "method": {"name": "r²SCAN", "program": "dft", "known_error": "In our tests on 74 crystals, 83 quadrupole couplings of various elements lay typically 10% from the measured ones, and within 25% four times in five, though small ones can be far off."}, "notes": ["The gradients are for atoms at rest. Vzz is the tensor's principal value of largest size. A coupling is the size of eQVzz/h, for the isotope's tabulated quadrupole moment Q (Stone, IAEA, INDC(NDS)-0833, 2021)."], "caution": "Some of these results are doubtful; see the notes after them.", "structure": {"cell": {"a": 4.534, "b": 12.583, "c": 7.429}, "sites": [["Ba", "4c", 0, 0.154, 0.25], ["Ag", "4c", 0, 0.8876, 0.25], ["Ge", "8f", 0, 0.4099, 0.072]], "relaxed_in": "r²SCAN", "starting_structure": "a calculated one from the Alexandria database"}, "values": {"sites": {"Ba": {"Vzz_1e21_V_per_m2": -5.49, "asymmetry": 0.12, "Vzz_axis": "along c (towards a neighbouring Ag)", "isotope": "137Ba", "quadrupole_coupling_size_MHz": 31.3, "highest_NQR_line_MHz": 15.7}, "Ag": {"Vzz_1e21_V_per_m2": 15.8, "asymmetry": 0.58}, "Ge": {"Vzz_1e21_V_per_m2": -4.01, "asymmetry": 0.92, "isotope": "73Ge", "quadrupole_coupling_size_MHz": 19.0, "highest_NQR_line_MHz": 2.94}}}, "ground_state": {"method": "r²SCAN", "program": "dft", "energy_above_hull_meV_per_atom": 54, "magnetic_order": "none"}, "notes_on_the_results": {"notes": ["At Ag and Ge, a coarser mesh of k-points may change the gradient by up to a quarter, or by 0.04 × 10²¹ V/m² where it is small.", "Where the asymmetry is near 1, Vzz's sign and axis say little."]}, "run_times": {"this_property": ["r²SCAN single point with electric field gradients, 2 runs (8 atoms): 11 s (900 k-points) and 27 s (1,920 k-points) on 16 vCPUs (Intel Xeon)."]}}